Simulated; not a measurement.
{"material": "amorphous SiO₂/largely crystalline HfO₂ with an oxide layer of 50% Ce and 50% Po", "family": "dipole layers between amorphous silica and largely crystalline hafnia", "design": {"dopant": "Ce", "codopant": "Po", "share": 50}, "added_cations_1e14_per_cm2": {"Ce": 3.63, "Po": 3.63}, "method": "Learned potentials made this structure. NEP89 quenched the two films, and PET-MAD relaxed them, and then, with every mass set to 25 u, melted the middle of the stack at 5000 K, held it at 3200 K for 4.5 ps, cooled it to 1400 K in 9 ps and then to 100 K, and relaxed it. r²SCAN at 500 eV (PAW, Γ point, dipole correction) then relaxed it for up to 12 steps, towards 0.12 eV/Å. Atoms tagged 0 stayed where the potentials put them, and those tagged 2 moved as one body. The undoped stacks' and crystalline oxides' values were calculated beforehand in the DFT code, with the same PAW files. A threshold shift is the vacuum step of a blank, which is the same stack with a layer of HfO₂, less this stack's.", "check_against_measurements": "This method missed its check: for six elements, differences between mean shifts were 0.32 V off, where 0.25 was allowed and predicting no change gives 0.44. That supports a large change's direction, and not its size. The other quantities are unchecked. No measured shift was compared for Ce. No measured shift was compared for Po.", "limits": "There is no silicon channel, gate metal or fixed charge, and the layer was put at the interface by hand. The potentials have no explicit long-range electrostatics. PET-MAD's energies favour large dipoles more than r²SCAN's do, so it probably exaggerates differences between layers. The slab's free faces can set its gap. The melt's height is fixed by an assumed volume for each oxide, which the added thickness mostly repeats.", "note": "This is one small glass. Its step scatters from glass to glass by 0.6 to 1.2 V, depending on the layer, so only the mean of many is a prediction. A state's shares are as the DFT code divides it among the atoms, and another division would give other shares.", "zero_of_the_shifts": "The blank only adds HfO₂ to HfO₂, which should shift nothing, yet its vacuum step lies 0.26 ± 0.05 V from that of the stack with no layer, for an unknown cause. So the zero of these shifts is unsure by about that much, and those from the blank were mostly more negative than the measured ones.", "threshold_shift_of_all_cells_V": {"mean": -0.741, "standard_error": 0.06, "cells": 122, "mean_from_the_stack_with_no_layer": -0.474}, "r2SCAN": {"vacuum_step_hafnia_less_silica_eV": -0.647, "slab_gap_eV": 0.667, "highest_filled_state_shares": {"O": 0.95, "Si": 0.0, "Hf": 0.03, "Ce": 0.02, "Po": 0.0}, "lowest_empty_state_shares": {"O": 0.04, "Si": 0.0, "Hf": 0.0, "Ce": 0.96, "Po": 0.0}, "threshold_shift_V": -1.356, "largest_force_left_eV_per_angstrom": 0.172, "dopants": {"Ce": {"effective_coordination_number": 4.5, "oxygen_bond_angstrom": 2.21, "share_of_its_oxygens_on_Si": 0.43, "share_of_its_oxygens_on_Hf": 0.76}, "Po": {"effective_coordination_number": 3.87, "oxygen_bond_angstrom": 2.09, "share_of_its_oxygens_on_Si": 0.41, "share_of_its_oxygens_on_Hf": 0.65}}, "Si_O_Si_bridges": 36, "oxygens_on_one_Si": 24, "O_O_bonds": 0}, "structure_from_the_learned_potentials": {"cell_angstrom": [10.5, 10.5, 30.0], "elements": "O O Si O Si Si Si O O O O Si O O O O O O O Si O Si O Si O Si Si O O Si O Si O O O O O Si O O Si O Si Si O O Si O O O O Si Si O O O Si O Si O O O O O O O O Si O Si Si O Hf O O Hf O Hf O O Hf O Hf O O O O O Hf Hf O O Hf O O O O Hf O O Hf O O O O O O O Hf Hf O O O O Hf O Hf O Hf Hf O O Hf Hf Hf O O Hf O O Hf O Hf O O O O Hf O Hf O O O O Ce O Po O Po O Ce O O Po O Ce O O O O O Ce Po O O O O O", "tags": "011100011011011010010101011011011011110001000101111110110001100010011101221111111222212112211211212112111122122121222221122211212222211122112121111111111111111111111111", "positions_angstrom": [[1.367, 3.552, 9.096], [10.296, 6.218, 13.199], [6.903, 4.844, 9.624], [4.353, 1.955, 16.722], [2.68, 0.043, 7.301], [1.785, 3.06, 7.6], [7.221, 2.867, 5.985], [6.548, 3.397, 19.9], [7.199, 8.353, 11.427], [1.906, 1.447, 7.533], [6.384, 0.401, 11.388], [5.12, 4.127, 19.696], [5.672, 4.278, 8.688], [4.693, 1.618, 21.287], [3.336, 5.847, 16.571], [3.459, 10.0, 8.647], [10.467, 2.442, 19.278], [0.466, 3.497, 6.675], [2.461, 7.602, 8.627], [6.875, 9.294, 17.694], [6.526, 1.433, 5.584], [3.435, 6.851, 11.664], [8.234, 2.994, 7.337], [7.388, 9.793, 10.695], [9.153, 5.465, 6.607], [4.448, 0.515, 17.413], [8.182, 3.348, 11.721], [6.089, 9.77, 6.818], [7.268, 2.499, 12.754], [6.442, 1.112, 12.88], [8.081, 5.749, 8.926], [10.434, 9.695, 10.807], [4.083, 3.764, 12.374], [5.876, 3.805, 6.198], [2.194, 7.146, 12.677], [7.188, 0.07, 13.847], [6.258, 5.755, 10.789], [0.43, 1.826, 11.957], [10.291, 7.312, 7.92], [7.688, 7.738, 7.396], [4.943, 3.433, 7.509], [8.265, 4.837, 12.34], [8.811, 6.591, 7.728], [9.366, 3.856, 6.455], [3.839, 0.305, 6.154], [3.765, 8.176, 10.775], [5.399, 0.698, 6.55], [0.847, 0.477, 11.181], [9.561, 2.528, 11.548], [8.419, 9.39, 17.152], [0.224, 3.66, 14.123], [0.662, 7.558, 12.969], [10.229, 5.169, 14.458], [5.242, 8.067, 8.608], [7.53, 3.483, 10.249], [5.028, 1.612, 13.554], [3.756, 8.474, 9.179], [8.5, 3.417, 5.066], [6.584, 8.789, 7.985], [4.352, 4.073, 14.944], [2.961, 5.64, 10.672], [1.533, 9.385, 7.005], [3.312, 3.668, 7.298], [7.314, 9.8, 9.034], [0.4, 1.27, 13.521], [0.505, 9.265, 9.398], [5.182, 1.82, 7.74], [1.084, 2.357, 14.57], [8.146, 2.077, 17.998], [4.081, 2.942, 13.757], [1.046, 8.33, 8.184], [8.93, 10.249, 10.947], [8.455, 9.673, 23.4], [4.957, 0.608, 24.927], [8.699, 5.148, 15.025], [10.185, 1.422, 17.401], [6.466, 7.743, 17.429], [8.665, 3.615, 19.471], [6.798, 9.617, 19.261], [8.345, 9.829, 21.354], [10.363, 0.758, 20.773], [10.202, 5.541, 23.119], [1.45, 4.422, 23.404], [3.205, 0.285, 23.116], [3.203, 5.532, 23.109], [8.184, 7.846, 14.7], [10.205, 0.29, 23.108], [2.636, 2.358, 14.142], [0.84, 5.668, 17.436], [6.704, 7.008, 24.501], [1.452, 0.607, 24.928], [0.214, 7.711, 19.768], [4.19, 6.262, 14.767], [1.45, 3.049, 24.878], [2.741, 6.066, 19.227], [5.107, 9.671, 21.371], [4.949, 3.05, 24.882], [9.999, 6.252, 20.896], [3.202, 3.006, 22.922], [0.835, 5.695, 15.487], [6.826, 8.289, 20.813], [8.452, 5.86, 24.934], [1.57, 7.658, 17.449], [5.147, 4.963, 18.288], [5.211, 7.112, 20.619], [3.063, 8.516, 19.935], [10.203, 8.263, 22.921], [6.703, 8.262, 22.918], [7.721, 6.574, 16.357], [10.204, 7.011, 24.506], [4.954, 5.859, 24.923], [3.192, 9.981, 17.028], [10.205, 3.014, 22.92], [10.31, 5.045, 19.206], [3.205, 7.005, 24.497], [3.204, 8.258, 22.913], [10.205, 1.757, 24.502], [6.705, 0.289, 23.11], [6.705, 1.755, 24.506], [3.323, 0.073, 20.731], [1.482, 5.286, 21.365], [8.455, 0.607, 24.928], [1.454, 9.672, 23.4], [3.204, 1.755, 24.506], [10.287, 8.59, 18.09], [4.466, 4.74, 21.074], [8.453, 8.302, 24.874], [3.392, 6.679, 21.089], [4.953, 8.3, 24.871], [8.456, 3.049, 24.876], [4.953, 4.417, 23.403], [6.705, 5.536, 23.112], [8.454, 4.424, 23.406], [4.614, 6.582, 12.749], [9.018, 1.242, 15.701], [8.22, 7.018, 20.49], [1.456, 8.301, 24.872], [4.955, 9.671, 23.4], [9.88, 3.502, 16.846], [3.851, 3.887, 17.153], [1.456, 5.86, 24.93], [8.594, 1.899, 20.744], [6.699, 3.01, 22.925], [8.769, 4.564, 21.246], [7.069, 6.576, 12.604], [10.264, 10.463, 18.953], [3.031, 3.616, 10.527], [4.279, 0.457, 19.004], [7.968, 3.229, 16.23], [0.58, 8.588, 14.223], [8.899, 9.794, 14.842], [0.032, 8.373, 11.733], [0.415, 9.854, 16.464], [2.156, 9.75, 15.218], [1.182, 1.775, 16.056], [6.549, 1.184, 20.829], [1.826, 1.63, 20.705], [3.395, 8.104, 15.108], [6.086, 6.286, 15.018], [1.914, 3.927, 17.689], [9.567, 6.878, 17.235], [1.872, 3.601, 19.941], [3.544, 7.626, 18.076], [1.388, 9.89, 21.363], [7.709, 4.828, 17.556], [1.595, 2.932, 11.753], [5.85, 10.307, 16.929], [3.891, 3.133, 19.156]]}, "structure_after_r2SCAN": {"cell_angstrom": [10.5, 10.5, 30.0], "elements": "O O Si O Si Si Si O O O O Si O O O O O O O Si O Si O Si O Si Si O O Si O Si O O O O O Si O O Si O Si Si O O Si O O O O Si Si O O O Si O Si O O O O O O O O Si O Si Si O Hf O O Hf O Hf O O Hf O Hf O O O O O Hf Hf O O Hf O O O O Hf O O Hf O O O O O O O Hf Hf O O O O Hf O Hf O Hf Hf O O Hf Hf Hf O O Hf O O Hf O Hf O O O O Hf O Hf O O O O Ce O Po O Po O Ce O O Po O Ce O O O O O Ce Po O O O O O", "tags": "011100011011011010010101011011011011110001000101111110110001100010011101221111111222212112211211212112111122122121222221122211212222211122112121111111111111111111111111", "positions_angstrom": [[1.367, 3.552, 9.096], [10.439, 6.401, 13.238], [6.9, 4.866, 9.636], [4.604, 2.173, 16.763], [2.68, 0.043, 7.301], [1.785, 3.06, 7.6], [7.221, 2.867, 5.985], [6.808, 3.666, 19.923], [7.279, 8.453, 11.427], [1.906, 1.447, 7.533], [6.463, 0.505, 11.398], [5.376, 4.388, 19.725], [5.672, 4.278, 8.688], [4.933, 1.858, 21.334], [3.543, 6.006, 16.601], [3.459, 10.0, 8.647], [10.724, 2.645, 19.31], [0.466, 3.497, 6.675], [2.461, 7.602, 8.627], [7.118, 9.497, 17.744], [6.526, 1.433, 5.584], [3.478, 6.955, 11.718], [8.234, 2.994, 7.337], [7.441, 9.889, 10.684], [9.153, 5.465, 6.607], [4.706, 0.727, 17.451], [8.29, 3.446, 11.696], [6.089, 9.77, 6.818], [7.443, 2.589, 12.767], [6.598, 1.21, 12.897], [8.081, 5.749, 8.926], [10.481, 9.823, 10.785], [4.288, 3.742, 12.246], [5.876, 3.805, 6.198], [2.284, 7.392, 12.713], [7.386, 0.162, 13.816], [6.288, 5.801, 10.798], [0.541, 1.962, 11.91], [10.291, 7.312, 7.92], [7.688, 7.738, 7.396], [4.943, 3.433, 7.509], [8.376, 4.95, 12.285], [8.811, 6.591, 7.728], [9.366, 3.856, 6.455], [3.839, 0.305, 6.154], [3.811, 8.237, 10.773], [5.399, 0.698, 6.55], [0.908, 0.612, 11.103], [9.686, 2.675, 11.48], [8.656, 9.537, 17.178], [0.43, 3.855, 14.116], [0.758, 7.775, 13.038], [10.419, 5.35, 14.498], [5.242, 8.067, 8.608], [7.554, 3.521, 10.26], [5.218, 1.724, 13.617], [3.756, 8.474, 9.179], [8.5, 3.417, 5.066], [6.584, 8.789, 7.985], [4.485, 4.241, 14.858], [2.907, 5.731, 10.799], [1.533, 9.385, 7.005], [3.312, 3.668, 7.298], [7.314, 9.8, 9.034], [0.531, 1.443, 13.486], [0.505, 9.265, 9.398], [5.182, 1.82, 7.74], [1.26, 2.522, 14.525], [8.392, 2.305, 18.069], [4.256, 3.059, 13.71], [1.046, 8.33, 8.184], [8.978, 10.382, 10.866], [8.736, 9.937, 23.456], [5.238, 0.872, 24.983], [8.884, 5.325, 15.041], [10.427, 1.653, 17.454], [6.663, 7.962, 17.443], [8.938, 3.843, 19.56], [7.077, 9.814, 19.312], [8.708, 10.124, 21.386], [10.517, 0.888, 20.835], [10.483, 5.805, 23.175], [1.731, 4.686, 23.46], [3.486, 0.549, 23.172], [3.484, 5.796, 23.165], [8.392, 8.028, 14.722], [10.486, 0.554, 23.164], [2.811, 2.454, 14.082], [1.078, 5.856, 17.487], [6.986, 7.272, 24.557], [1.734, 0.871, 24.985], [0.512, 7.904, 19.784], [4.37, 6.424, 14.816], [1.731, 3.313, 24.934], [2.986, 6.266, 19.284], [5.377, 9.909, 21.42], [5.23, 3.314, 24.938], [10.272, 6.494, 20.959], [3.483, 3.27, 22.978], [1.029, 5.878, 15.526], [7.05, 8.505, 20.875], [8.733, 6.125, 24.991], [1.836, 7.857, 17.472], [5.364, 5.219, 18.311], [5.456, 7.359, 20.57], [3.315, 8.736, 19.966], [10.484, 8.528, 22.978], [6.984, 8.526, 22.974], [7.953, 6.8, 16.376], [10.485, 7.275, 24.562], [5.235, 6.123, 24.98], [3.494, 10.177, 17.009], [10.486, 3.278, 22.977], [10.56, 5.265, 19.265], [3.486, 7.27, 24.553], [3.485, 8.522, 22.969], [10.486, 2.021, 24.558], [6.986, 0.553, 23.166], [6.986, 2.019, 24.562], [3.575, 0.287, 20.781], [1.768, 5.531, 21.416], [8.736, 0.871, 24.984], [1.735, 9.936, 23.456], [3.485, 2.019, 24.562], [10.546, 8.784, 18.127], [4.739, 5.003, 21.113], [8.734, 8.566, 24.93], [3.642, 6.889, 21.148], [5.234, 8.564, 24.927], [8.737, 3.313, 24.932], [5.234, 4.681, 23.459], [6.986, 5.801, 23.168], [8.735, 4.688, 23.462], [4.68, 6.651, 12.765], [9.205, 1.421, 15.778], [8.507, 7.304, 20.565], [1.737, 8.565, 24.928], [5.236, 9.935, 23.456], [10.116, 3.739, 16.887], [4.062, 4.081, 17.213], [1.737, 6.124, 24.986], [8.866, 2.182, 20.824], [6.98, 3.274, 22.981], [9.039, 4.834, 21.301], [7.166, 6.667, 12.599], [10.454, 10.658, 18.972], [3.081, 3.752, 10.505], [4.521, 0.666, 19.041], [8.195, 3.446, 16.332], [0.743, 8.795, 14.296], [9.11, 9.985, 14.889], [0.065, 8.597, 11.836], [0.691, 10.055, 16.53], [2.388, 9.905, 15.282], [1.362, 1.972, 16.021], [6.793, 1.451, 20.879], [2.078, 1.824, 20.724], [3.576, 8.268, 15.118], [6.282, 6.472, 15.003], [2.139, 4.101, 17.756], [9.799, 7.08, 17.266], [2.112, 3.771, 20.026], [3.793, 7.797, 18.174], [1.642, 10.111, 21.414], [7.908, 5.068, 17.56], [1.716, 3.061, 11.752], [6.136, 10.555, 16.992], [4.157, 3.368, 19.207]]}, "run_times": ["melt and quench of 2 cells with the learned potential PET-MAD, 64 runs (168 atoms): 2,161 to 6,933 s each on 4 vCPUs (AMD EPYC, Intel Xeon).", "r²SCAN relaxation, 127 runs (168 atoms): 713 to 6,654 s each on 16 vCPUs (AMD EPYC, Intel Xeon).", "HSE06 single point, 4 runs (168 atoms): 959 to 1,657 s each on 16 vCPUs (AMD EPYC, Intel Xeon).", "r²SCAN relaxation, with no result as it passed its time limit: 21,604 s on 16 vCPUs (Intel Xeon)."]}